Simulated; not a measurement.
{"formula": "BaPtSi", "space_group": "P2_13", "property": "surface energy and work function", "of": {"face": "(1 0 0)", "termination": "Si, with Ba at 0.11 Å beneath it as cut"}, "method": {"name": "r²SCAN on a slab", "program": "dft", "known_error": "In our r²SCAN tests, work functions were 0.2 eV too low on average and up to 0.7 (37 faces of 16 crystals), and five elements' mean surface energies within 21% of measurement; compounds' are untested."}, "notes": ["The surface stress is rough: in our test on one face of a metal, it went from 0.8 to 1.9 N/m with the mesh and the thickness.", "The cut breaks 9.0 Ba–Pt (3.11 to 3.44 Å), 9.0 Ba–Si (3.53 Å) and 4.5 Pt–Si (2.39 Å) bonds per nm², for the two new faces together.", "The slab is bare and stoichiometric. A learned potential (PET-OMat) chose its cut and starting positions, from which r²SCAN relaxed it. A reconstruction may have been missed, and no other thickness was tried.", "The values leave out spin–orbit coupling."], "values": {"surface_energy_J_per_m2": 1.08, "work_function_eV": 2.94, "tensile_surface_stress_averaged_over_directions_N_per_m": 0.5, "outer_atoms_move_out_from_slab_middle_A": {"Si": -0.1}}, "structure": {"cell": {"a": 6.677}, "sites": [["Ba", "4a", 0.3634, 0.3634, 0.3634], ["Pt", "4a", 0.0944, 0.0944, 0.0944], ["Si", "4a", 0.6528, 0.6528, 0.6528]], "relaxed_in": "r²SCAN", "starting_structure": "a calculated one from the Materials Project", "slab": {"atoms": 24, "thickness_A": 13.4, "surface_cell": {"a": 6.68, "b": 6.68, "gamma": 90.0}}}, "ground_state": {"method": "r²SCAN", "program": "dft", "energy_above_hull_meV_per_atom": 0, "magnetic_order": "none"}, "notes_on_the_results": {"notes": ["Another cut of this face gives 1.05 J/m²."]}, "run_times": {"this_property": ["The learned potential PET-OMat, first guess at the structure, which DFT may not use (12 atoms): 10 s on 4 vCPUs (AMD EPYC).", "The learned potential PET-OMat, screening and relaxations of candidate slabs, 3 runs (at most 112 atoms): from 58 s (1 face) to 3.8 min (8 faces) on 16 vCPUs (AMD EPYC), summing to 6.3 min.", "r²SCAN relaxation in a fixed cell, 5 runs (cell with vacuum): from 33 s (36 atoms, 16 k-points, 5 steps) to 3.7 min (72 atoms, 12 k-points, 6 steps) on 16 vCPUs (AMD EPYC), summing to 7.0 min.", "r²SCAN single point, 8 runs: from 29 s (12 atoms, 810 k-points) to 3.2 min (72 atoms, 24 k-points, cell with vacuum) on 16 vCPUs (AMD EPYC), summing to 9.4 min.", "r²SCAN single point (12 atoms, 612 k-points): 3.8 min on 4 vCPUs (AMD EPYC).", "Together these used 6.3 vCPU-hours.", "These runs were for 5 cuts of its faces together."]}}